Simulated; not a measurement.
{"material": "amorphous SiO₂/largely crystalline HfO₂ with an oxide layer of 75% Ti and 25% C", "family": "dipole layers between amorphous silica and largely crystalline hafnia", "design": {"dopant": "Ti", "codopant": "C", "share": 25}, "added_cations_1e14_per_cm2": {"C": 1.81, "Ti": 5.44}, "method": "Learned potentials made this structure. NEP89 quenched the two films, and PET-MAD relaxed them, and then, with every mass set to 25 u, melted the middle of the stack at 5000 K, held it at 3200 K for 4.5 ps, cooled it to 1400 K in 9 ps and then to 100 K, and relaxed it. r²SCAN at 500 eV (PAW, Γ point, dipole correction) then relaxed it for up to 12 steps, towards 0.12 eV/Å. Atoms tagged 0 stayed where the potentials put them, and those tagged 2 moved as one body. The undoped stacks' and crystalline oxides' values were calculated beforehand in the DFT code, with the same PAW files. A threshold shift is the vacuum step of a blank, which is the same stack with a layer of HfO₂, less this stack's. In trials with C alone, no chain of bonds joined the silica to the hafnia in 12 of 16 cells. The shift of such a cell is that of two separate faces with the oxide between them, and not of a bonded gate stack. About half of the carbon was free CO₂.", "check_against_measurements": "This method missed its check: for six elements, differences between mean shifts were 0.32 V off, where 0.25 was allowed and predicting no change gives 0.44. That supports a large change's direction, and not its size. The other quantities are unchecked. No measured shift was compared for C. Measured with Ti alone, in other stacks: about +0.25 V for 1 nm of its oxide (Maeng et al., Applied Physics Letters 96, 082905, 2010).", "limits": "There is no silicon channel, gate metal or fixed charge, and the layer was put at the interface by hand. The potentials have no explicit long-range electrostatics. PET-MAD's energies favour large dipoles more than r²SCAN's do, so it probably exaggerates differences between layers. The slab's free faces can set its gap. The melt's height is fixed by an assumed volume for each oxide, which the added thickness mostly repeats.", "note": "This is one small glass. Its step scatters from glass to glass by 0.6 to 1.2 V, depending on the layer, so only the mean of many is a prediction. A state's shares are as the DFT code divides it among the atoms, and another division would give other shares.", "zero_of_the_shifts": "The blank only adds HfO₂ to HfO₂, which should shift nothing, yet its vacuum step lies 0.26 ± 0.05 V from that of the stack with no layer, for an unknown cause. So the zero of these shifts is unsure by about that much, and those from the blank were mostly more negative than the measured ones. This layer's mean shift is negative from the blank and positive from the stack with no layer, so the calculation doesn't show which way it moves a threshold.", "threshold_shift_of_all_cells_V": {"mean": -0.143, "standard_error": 0.059, "cells": 124, "mean_from_the_stack_with_no_layer": 0.131}, "r2SCAN": {"vacuum_step_hafnia_less_silica_eV": -1.729, "slab_gap_eV": 3.333, "highest_filled_state_shares": {"Si": 0.01, "O": 0.96, "Hf": 0.02, "C": 0.0, "Ti": 0.01}, "lowest_empty_state_shares": {"Si": 0.0, "O": 0.2, "Hf": 0.04, "C": 0.0, "Ti": 0.75}, "threshold_shift_V": -0.413, "largest_force_left_eV_per_angstrom": 0.114, "dopants": {"C": {"effective_coordination_number": 2.0, "oxygen_bond_angstrom": 1.16, "share_of_its_oxygens_on_Si": 0.0, "share_of_its_oxygens_on_Hf": 0.0}, "Ti": {"effective_coordination_number": 4.33, "oxygen_bond_angstrom": 1.881, "share_of_its_oxygens_on_Si": 0.28, "share_of_its_oxygens_on_Hf": 0.72}}, "Si_O_Si_bridges": 43, "oxygens_on_one_Si": 10, "O_O_bonds": 0}, "structure_from_the_learned_potentials": {"cell_angstrom": [10.5, 10.5, 29.0], "elements": "Si Si O O O Si O Si Si O O Si O O Si O O O O O O Si O O Si Si Si Si O O O Si O O O O Si O Si O O O O O Si O O O Si O O Si O Si O O Si O O O Si O Si O O O O O Si O Si O Hf O Hf O O O O O O O O O Hf Hf Hf Hf O O O O O O O Hf Hf Hf O O O O O Hf Hf O O O O Hf O Hf O O O Hf O Hf Hf O Hf O O Hf O O O O Hf Hf Hf O Hf O O O O O Hf O Hf O O O O C O Ti O Ti Ti Ti O O O C O O O O O O O O O Ti Ti O", "tags": "110100111011100001001011010000100110001000000011011111000101111100111011111111111121212121222112112221222221222212122122121212212121112121111222111111111111111111111111", "positions_angstrom": [[0.167, 6.101, 13.386], [5.675, 7.506, 9.337], [6.332, 1.3, 5.026], [3.672, 8.268, 15.106], [5.314, 8.679, 8.234], [4.929, 1.329, 5.88], [5.38, 2.778, 10.565], [8.542, 5.012, 9.999], [9.659, 8.962, 12.856], [9.841, 3.925, 6.753], [7.442, 4.544, 11.117], [4.245, 1.574, 10.497], [1.702, 3.552, 11.16], [1.359, 10.039, 5.273], [8.41, 9.022, 7.22], [3.289, 8.158, 5.453], [5.456, 6.79, 6.249], [10.031, 4.645, 10.478], [3.045, 9.826, 7.466], [9.927, 9.384, 6.791], [4.445, 6.572, 9.84], [8.284, 3.799, 7.215], [2.998, 2.061, 9.558], [9.746, 2.236, 12.698], [10.483, 0.13, 5.918], [8.897, 9.776, 15.483], [7.74, 1.018, 5.8], [6.879, 6.454, 6.944], [4.402, 2.863, 5.96], [0.426, 1.409, 6.788], [0.829, 1.186, 10.842], [3.821, 6.833, 6.232], [3.861, 0.31, 5.19], [3.89, 1.264, 12.038], [9.247, 5.392, 13.113], [8.003, 7.577, 6.615], [0.567, 2.962, 7.179], [3.082, 6.84, 7.71], [1.486, 2.404, 10.024], [7.867, 2.301, 6.787], [8.279, 9.181, 8.812], [9.19, 0.723, 5.047], [6.716, 6.516, 8.563], [3.444, 5.372, 5.606], [4.472, 10.071, 8.239], [1.948, 3.514, 6.605], [1.737, 1.66, 13.391], [4.565, 0.129, 9.78], [2.856, 9.693, 5.835], [10.452, 7.702, 13.483], [6.653, 3.026, 12.966], [3.367, 5.795, 8.883], [8.74, 6.64, 9.872], [3.357, 1.732, 13.516], [8.104, 3.951, 8.807], [0.556, 2.949, 8.798], [3.469, 4.04, 6.555], [8.537, 9.331, 13.965], [7.447, 10.14, 6.582], [5.809, 2.604, 16.277], [6.063, 3.805, 11.64], [0.196, 10.172, 12.733], [1.067, 4.994, 10.844], [1.163, 5.969, 12.1], [3.98, 4.497, 8.06], [5.157, 0.792, 7.414], [1.973, 5.574, 9.635], [6.595, 8.101, 10.522], [0.488, 1.23, 12.45], [7.414, 4.981, 6.519], [8.194, 8.163, 10.135], [8.988, 8.734, 11.403], [7.25, 6.278, 19.924], [0.576, 7.802, 18.434], [5.64, 3.558, 18.367], [7.858, 9.962, 18.868], [5.527, 0.051, 19.701], [8.507, 2.922, 15.217], [7.779, 7.456, 18.356], [9.537, 2.132, 17.433], [6.929, 5.206, 14.987], [8.977, 2.536, 20.238], [2.296, 9.509, 23.965], [4.142, 2.164, 18.118], [2.294, 2.825, 22.44], [9.177, 3.788, 18.645], [5.794, 8.074, 22.445], [5.951, 8.845, 18.414], [4.044, 6.671, 21.959], [0.508, 4.607, 18.655], [9.296, 9.505, 23.97], [7.544, 9.193, 22.153], [2.294, 1.449, 23.912], [9.393, 7.956, 20.273], [5.938, 7.872, 20.213], [4.046, 0.16, 23.537], [2.01, 9.35, 18.271], [8.526, 3.592, 13.413], [2.295, 6.7, 23.915], [0.545, 9.192, 22.15], [0.547, 6.672, 21.958], [7.298, 2.33, 18.281], [0.544, 3.943, 22.147], [5.794, 2.826, 22.44], [7.546, 0.158, 23.538], [2.292, 4.258, 23.966], [7.543, 6.673, 21.959], [1.202, 2.982, 16.303], [4.043, 1.422, 21.956], [7.545, 5.409, 23.538], [0.547, 1.421, 21.954], [9.295, 2.825, 22.439], [4.14, 5.012, 18.18], [5.796, 4.254, 23.969], [5.735, 2.521, 20.259], [4.044, 5.409, 23.541], [7.546, 1.421, 21.955], [7.69, 6.287, 16.488], [0.545, 5.408, 23.537], [9.295, 6.696, 23.913], [7.368, 1.135, 19.902], [4.045, 3.943, 22.152], [2.298, 6.439, 20.132], [9.295, 8.075, 22.444], [2.809, 3.136, 20.298], [4.048, 9.195, 22.148], [9.295, 1.445, 23.908], [10.243, 0.219, 15.494], [2.296, 8.076, 22.442], [3.876, 1.255, 19.897], [0.546, 0.16, 23.536], [3.887, 0.736, 14.694], [3.633, 5.036, 20.213], [7.676, 0.242, 15.971], [5.794, 9.503, 23.974], [5.208, 10.272, 17.028], [9.295, 4.256, 23.967], [9.022, 5.308, 20.066], [3.884, 6.55, 16.849], [7.26, 4.899, 18.026], [0.331, 6.337, 19.797], [5.796, 1.443, 23.907], [7.545, 3.943, 22.15], [5.792, 6.694, 23.915], [9.453, 5.265, 16.741], [2.325, 8.655, 11.182], [1.713, 8.623, 10.198], [9.358, 8.809, 18.486], [8.932, 8.451, 16.456], [7.614, 1.97, 16.393], [0.541, 1.308, 16.728], [5.234, 4.463, 14.204], [3.929, 3.156, 13.991], [5.862, 7.295, 16.88], [0.792, 5.36, 14.659], [4.55, 8.584, 14.391], [2.369, 0.432, 17.03], [5.16, 4.927, 12.382], [5.678, 5.028, 20.114], [2.555, 10.286, 19.861], [1.968, 6.103, 16.86], [0.055, 10.219, 18.133], [3.734, 8.261, 18.064], [5.427, 8.854, 13.712], [2.949, 8.689, 12.155], [0.786, 4.832, 16.42], [4.255, 1.086, 16.466], [4.277, 5.582, 15.152]]}, "structure_after_r2SCAN": {"cell_angstrom": [10.5, 10.5, 29.0], "elements": "Si Si O O O Si O Si Si O O Si O O Si O O O O O O Si O O Si Si Si Si O O O Si O O O O Si O Si O O O O O Si O O O Si O O Si O Si O O Si O O O Si O Si O O O O O Si O Si O Hf O Hf O O O O O O O O O Hf Hf Hf Hf O O O O O O O Hf Hf Hf O O O O O Hf Hf O O O O Hf O Hf O O O Hf O Hf Hf O Hf O O Hf O O O O Hf Hf Hf O Hf O O O O O Hf O Hf O O O O C O Ti O Ti Ti Ti O O O C O O O O O O O O O Ti Ti O", "tags": "110100111011100001001011010000100110001000000011011111000101111100111011111111111121212121222112112221222221222212122122121212212121112121111222111111111111111111111111", "positions_angstrom": [[-0.011, 6.053, 13.391], [5.669, 7.505, 9.333], [6.332, 1.3, 5.026], [3.184, 8.171, 15.216], [5.314, 8.679, 8.234], [4.929, 1.329, 5.88], [5.268, 2.726, 10.513], [8.509, 4.998, 10.014], [9.551, 8.915, 12.875], [9.841, 3.925, 6.753], [7.331, 4.548, 11.064], [4.152, 1.509, 10.502], [1.688, 3.529, 11.156], [1.359, 10.039, 5.273], [8.41, 9.022, 7.22], [3.289, 8.158, 5.453], [5.456, 6.79, 6.249], [9.995, 4.618, 10.498], [3.045, 9.826, 7.466], [9.927, 9.384, 6.791], [4.44, 6.574, 9.834], [8.284, 3.799, 7.215], [2.871, 1.922, 9.584], [9.553, 2.32, 12.792], [10.483, 0.13, 5.918], [8.572, 9.569, 15.456], [7.74, 1.018, 5.8], [6.879, 6.454, 6.944], [4.402, 2.863, 5.96], [0.426, 1.409, 6.788], [0.594, 1.24, 10.881], [3.821, 6.833, 6.232], [3.861, 0.31, 5.19], [3.767, 1.21, 12.04], [9.026, 5.443, 13.084], [8.003, 7.577, 6.615], [0.567, 2.962, 7.179], [3.082, 6.84, 7.71], [1.392, 2.366, 10.056], [7.867, 2.301, 6.787], [8.279, 9.181, 8.812], [9.19, 0.723, 5.047], [6.716, 6.516, 8.563], [3.444, 5.372, 5.606], [4.472, 10.071, 8.239], [1.948, 3.514, 6.605], [1.564, 1.697, 13.365], [4.54, 0.089, 9.789], [2.856, 9.693, 5.835], [10.4, 7.677, 13.496], [6.49, 3.031, 12.892], [3.351, 5.796, 8.892], [8.73, 6.62, 9.869], [3.179, 1.685, 13.487], [8.104, 3.951, 8.807], [0.556, 2.949, 8.798], [3.469, 4.04, 6.555], [8.325, 9.117, 13.924], [7.447, 10.14, 6.582], [5.467, 2.348, 16.346], [5.953, 3.789, 11.545], [-0.044, 10.235, 12.832], [1.034, 4.968, 10.866], [1.067, 5.885, 12.171], [3.98, 4.497, 8.06], [5.157, 0.792, 7.414], [1.968, 5.584, 9.682], [6.59, 8.092, 10.52], [0.263, 1.281, 12.49], [7.414, 4.981, 6.519], [8.184, 8.147, 10.121], [8.997, 8.7, 11.38], [6.863, 6.022, 19.904], [0.183, 7.567, 18.461], [5.262, 3.288, 18.33], [7.475, 9.721, 18.872], [5.116, -0.207, 19.674], [8.14, 2.771, 15.249], [7.42, 7.219, 18.341], [9.168, 1.889, 17.43], [6.664, 5.072, 14.884], [8.586, 2.256, 20.248], [1.875, 9.212, 23.956], [3.749, 1.917, 18.113], [1.873, 2.528, 22.431], [8.774, 3.51, 18.674], [5.372, 7.777, 22.436], [5.548, 8.602, 18.415], [3.623, 6.373, 21.95], [0.096, 4.36, 18.621], [8.874, 9.208, 23.961], [7.122, 8.895, 22.144], [1.872, 1.152, 23.903], [8.968, 7.667, 20.272], [5.544, 7.6, 20.199], [3.625, -0.138, 23.528], [1.623, 9.098, 18.249], [8.282, 3.644, 13.513], [1.873, 6.402, 23.906], [0.123, 8.895, 22.141], [0.126, 6.374, 21.95], [6.95, 2.094, 18.298], [0.123, 3.645, 22.138], [5.373, 2.528, 22.431], [7.124, -0.139, 23.529], [1.871, 3.96, 23.957], [7.122, 6.375, 21.95], [0.845, 2.766, 16.314], [3.622, 1.124, 21.947], [7.124, 5.112, 23.53], [0.126, 1.123, 21.945], [8.873, 2.528, 22.43], [3.776, 4.753, 18.151], [5.374, 3.956, 23.96], [5.323, 2.252, 20.247], [3.623, 5.112, 23.532], [7.124, 1.124, 21.946], [7.36, 6.101, 16.493], [0.124, 5.111, 23.528], [8.874, 6.398, 23.904], [6.957, 0.878, 19.896], [3.624, 3.646, 22.143], [1.89, 6.13, 20.13], [8.873, 7.778, 22.435], [2.396, 2.853, 20.282], [3.626, 8.898, 22.139], [8.873, 1.148, 23.899], [9.922, 0.007, 15.515], [1.874, 7.778, 22.434], [3.466, 0.994, 19.883], [0.124, -0.138, 23.527], [3.607, 0.663, 14.68], [3.246, 4.749, 20.195], [7.333, 0.026, 15.894], [5.373, 9.206, 23.965], [4.85, 10.021, 17.001], [8.874, 3.958, 23.958], [8.624, 5.029, 20.078], [3.526, 6.308, 16.849], [6.893, 4.661, 18.002], [-0.073, 6.068, 19.786], [5.374, 1.146, 23.898], [7.124, 3.646, 22.141], [5.37, 6.397, 23.906], [9.096, 5.094, 16.694], [2.188, 8.65, 11.235], [1.612, 8.618, 10.229], [8.974, 8.573, 18.479], [8.577, 8.253, 16.446], [7.279, 1.748, 16.383], [0.199, 1.089, 16.753], [4.962, 4.516, 14.044], [3.808, 3.094, 13.947], [5.49, 7.047, 16.896], [0.473, 5.2, 14.67], [4.147, 8.398, 14.583], [2.014, 0.185, 17.031], [4.976, 4.903, 12.218], [5.294, 4.771, 20.115], [2.158, 10.007, 19.846], [1.608, 5.877, 16.898], [-0.321, 9.981, 18.125], [3.355, 8.004, 18.068], [5.104, 8.591, 13.979], [2.774, 8.688, 12.235], [0.42, 4.62, 16.429], [3.908, 0.865, 16.475], [3.966, 5.578, 15.04]]}, "run_times": ["melt and quench of 2 cells with the learned potential PET-MAD, 64 runs (168 atoms): 2,254 to 6,858 s each on 4 vCPUs (AMD EPYC, Intel Xeon).", "r²SCAN relaxation, 124 runs (168 atoms): 97 to 1,110 s each on 16 vCPUs (AMD EPYC, Intel Xeon).", "HSE06 single point, 4 runs (168 atoms): 434 to 783 s each on 16 vCPUs (AMD EPYC, Intel Xeon)."]}